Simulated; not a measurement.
{"formula": "Ca10(PO4)6S", "space_group": "P-3", "property": "spin–orbit splittings at the band edges", "method": {"name": "r²SCAN with spin–orbit coupling", "program": "dft", "known_error": "In our tests on 11 semiconductors with no atom heavier than tellurium, r²SCAN's split-off energies were typically 5% under the measured ones (in Carrier and Wei, arXiv:cond-mat/0403409), while its gaps are usually too narrow, and its spin splittings have had only one test against measurement (Sakano et al., arXiv:1205.3005)."}, "notes": ["The bands, and so the gap, were made self-consistent with spin–orbit coupling, with no atom moved.", "The crystal has an inversion, which with time reversal keeps every level twofold, so no band's spins are split.", "The remaining notes are on the crystal's structure and ground state.", "The gap in r²SCAN is typically 20 to 30% too narrow, by our tests."], "structure": {"cell": {"a": 9.455, "c": 6.817}, "sites": [["Ca", "2d", "1/3", "2/3", 0.0137], ["Ca", "2d", "1/3", "2/3", 0.521], ["Ca", "6g", -0.0105, 0.2467, 0.2453], ["P", "6g", 0.0285, 0.6294, 0.2528], ["O", "6g", 0.069, 0.7632, 0.4076], ["O", "6g", 0.1006, 0.7138, 0.0557], ["O", "6g", 0.1153, 0.5314, 0.301], ["O", "6g", 0.1579, 0.4832, 0.7564], ["S", "1a", 0, 0, 0]], "relaxed_in": "r²SCAN", "starting_structure": "a calculated one from the Materials Project"}, "values": {"r²SCAN_gap_without_the_coupling_eV": 4.36, "r²SCAN_gap_with_the_coupling_eV": 4.34, "valence_top_at": "Γ", "conduction_bottom_at": "Γ", "valence_spin_splitting_meV": 0, "valence_spin_splitting_coefficient_α_eV_Å": 0, "conduction_spin_splitting_meV": 0, "conduction_spin_splitting_coefficient_α_eV_Å": 0}, "ground_state": {"method": "r²SCAN", "program": "dft", "energy_above_hull_meV_per_atom": 0, "magnetic_order": "none"}, "notes_on_the_results": {"notes": ["Without the coupling, neither edge is a threefold level that lies clear of the other bands, so no split-off energy is given."]}, "run_times": {"this_property": ["r²SCAN+SOC single point with band energies (41 atoms, 24 k-points, with a search for the band edges over many further k-points): 48 s on 16 vCPUs (AMD EPYC)."]}}